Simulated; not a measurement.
{"formula": "V4InGeN2", "space_group": "P-6m2", "property": "orbital make-up of the electronic states", "method": {"name": "r²SCAN, with Löwdin's projections of the states", "program": "our DFT code", "known_error": "In our tests on 61 crystals, our DFT code and VASP agreed within 0.05 eV on a centre and 1 point on a share nine times in ten, but another choice of orbitals often changes a share by 10 to 60% of itself, and typically moves a centre by 0.1 eV, or by 0.3 for an early metal's d and 0.7 for a metal's p."}, "notes": ["Our DFT code projects the states on free atoms' orbitals, made orthogonal by Löwdin's method, and our own script averages over energy, so counts and shares are approximate.", "A shell's centre is the mean energy of the middle 80% of its filled states, over all its element's atoms, and its marks are the means around their 10% and 90% points. Its count includes its share of the bonds, so a formally empty shell has one too.", "What a shell has below the lowest energy that is counted, as in the 2s bands of N, O and F, is left out, so its count can be short.", "Energies are from the Fermi level, and states are counted down to −12 eV, or −17 for In 5s and Ge 4s. A shell may have gaps between its marks, so its centre is a mean and needn't be a level. Weight in a distant band can pull a mark far out, and the centre too.", "Densities of states are of both spins, and are converged to about 5%, except beside narrow peaks and in dips. Those at the Fermi level are averaged over about 0.1 eV, so beside a steep edge they take in its tail.", "The rest of the states lies in shells that aren't named, such as most elements' outer s, or in no orbital, as between the atoms. Most metals' empty p shells aren't projected on, so their neighbours' counts and shares take in part of that weight.", "These states are calculated without spin–orbit coupling, which would split In 5p.", "The remaining notes are on the crystal's structure and ground state.", "r²SCAN can give a metal moments that are too large, or that the real one lacks, and can choose the wrong order."], "structure": {"cell": {"a": 3.036, "c": 12.754}, "sites": [["V", "2g", 0, 0, 0.3432], ["V", "2h", "1/3", "2/3", 0.1838], ["In", "1a", 0, 0, 0], ["Ge", "1d", "1/3", "2/3", 0.5], ["N", "2i", "2/3", "1/3", 0.2621]], "relaxed_in": "r²SCAN", "starting_structure": "a calculated one from the Open Quantum Materials Database"}, "values": {"filled_shells": {"V 3d": {"electrons_per_atom": 3.8, "centre_eV": -2.46, "lower_mark_eV": -6.4, "upper_mark_eV": -0.4}, "In 5s": {"electrons_per_atom": 1.1, "centre_eV": -6.03, "lower_mark_eV": -9.5, "upper_mark_eV": -2.2}, "In 5p": {"electrons_per_atom": 2.3, "centre_eV": -3.49, "lower_mark_eV": -7.8, "upper_mark_eV": -1.2}, "Ge 4s": {"electrons_per_atom": 1.5, "centre_eV": -9.12, "lower_mark_eV": -11.7, "upper_mark_eV": -5.1}, "Ge 4p": {"electrons_per_atom": 2.9, "centre_eV": -3.72, "lower_mark_eV": -8.2, "upper_mark_eV": -1.4}, "N 2p": {"electrons_per_atom": 4.1, "centre_eV": -6.17, "lower_mark_eV": -7.3, "upper_mark_eV": -4.7}}, "states_at_the_fermi_level_per_eV_per_atom": 0.47, "mean_states_per_eV_per_atom_in_ranges_from_the_fermi_level": {"−1.5 to 0 eV": 0.56, "−0.3 to 0 eV": 0.53, "0 to 0.3 eV": 0.69, "0 to 1.5 eV": 0.68}, "shares_at_the_fermi_level_percent": {"V 3d": 85, "Ge 4p": 4, "In 5p": 3, "N 2p": 3, "In 5s": 1, "the rest": 3}, "states_at_the_fermi_level_per_eV_per_atom_of_its_element": {"V 3d": 0.81, "In 5s": 0.032, "In 5p": 0.13, "Ge 4s": 0.01, "Ge 4p": 0.15, "N 2p": 0.063}}, "ground_state": {"method": "r²SCAN", "program": "our DFT code", "energy_above_hull_meV_per_atom": 82, "magnetic_order": "ferrimagnetic"}, "notes_on_the_results": {"notes": ["Within 1.5 eV of the Fermi level the density of states, per eV and atom and averaged over about 0.1 eV, is highest (0.89) at +0.85 eV. It stays above half of that from −1.23 to +1.23 eV. Within 1.5 eV of the Fermi level it is lowest (0.33) at −1.40 eV."]}, "run_times": {"this_property": ["Our DFT code, r²SCAN single point with density of states (8 atoms, 507 k-points, 3,750-point k-mesh for the density of states, spin-polarised): 34 s on 16 vCPUs (AMD EPYC)."]}}